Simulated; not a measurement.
{"formula": "TlNpBr4", "space_group": "C2/c", "property": "one free layer's structure and bands, and the energy to peel it off the crystal", "method": {"name": "r²SCAN+rVV10, with HSE06 for the gap that is marked so", "program": "dft", "known_error": "Layers with moments or a Hubbard U are all but untested against measurement, and in our tests of r²SCAN+rVV10 on others its exfoliation energies lay within the wide scatter of measurements for three crystals and 35% under the one measurement for a fourth, the gaps of 11 monolayers were on average a fifth narrower than tunnelling spectra give on a substrate (which itself narrows them), and the ionisation energies of three dichalcogenides were within 0.15 eV of the usual values on a substrate, so that with the narrow gaps their affinities came out 0.4 to 0.6 eV too large, while wide-gap BN's ionisation energy was 1.5 eV too small. Those tests were all without HSE06."}, "notes": ["Energies are for each Å² that the layer has in the crystal.", "X lies along the layer's a, and Y along its b.", "The f electrons may fill other orbitals in each run in HSE06 or with spin–orbit coupling, which isn't checked, so those gaps are less sure.", "The layer's other figures leave out spin–orbit coupling.", "The free layer keeps the order of spins that it has within the crystal, and no other was tried.", "The shortest contact between the crystal's layers is Br–Br.", "The layer was relaxed with about 14 Å of vacuum between its images, keeping its symmetry, and wasn't tested for distortions or unstable vibrations. Its cell is converged to about 0.3% by its stress, with any steps made between relaxations in fixed cells.", "The space group and the ground state are the bulk crystal's, as are the sizes of the errors in the later notes, though their warnings about the method hold for the layer too.", "The remaining notes are on the crystal's structure and ground state.", "A partly filled 5f shell has several states in r²SCAN, and a calculation can end in one that is up to 0.1 eV per atom above the lowest, with another gap and another ranking of the magnetic orders.", "The ground state's moments on neptunium are the spins alone, without the orbital moments that spin–orbit coupling brings. The real moments on neptunium, and their order, may be quite different, or they may vanish.", "r²SCAN puts the filled 5f levels of neptunium too high and the empty ones too low, so the real gap may be much wider than r²SCAN's, as it was by 1.5 to 2 eV in our tests of three dioxides.", "With spin–orbit coupling a gap in r²SCAN+rVV10 is usually too narrow, so it needn't be nearer the real one than the gap without.", "r²SCAN+rVV10 can choose the wrong magnetic order, or give one to a crystal that really has none."], "caution": "Some of these results are doubtful; see the notes after them.", "values": {"exfoliation_energy_meV_per_Å2": 10.9, "exfoliation_energy_meV_per_atom": 69, "layer_band_gap_eV": 1.74, "layer_gap_is_direct": null, "layer_least_direct_gap_within_one_spin_eV": 1.82, "layer_least_direct_gap_at": "Γ", "layer_band_gap_hse06_eV": 3.16, "layer_band_gap_with_spin_orbit_eV": 1.58, "layer_ionisation_energy_eV": 5.61, "layer_electron_affinity_eV": 3.87, "layer_magnetic_order": "ferromagnetic", "layer_net_moment_μB_per_formula_unit": 4.0, "layer_thickness_between_outermost_nuclei_Å": 3.22, "layer_strain_when_freed_percent": {"least": -2.1, "greatest": -1.6}, "layer_spacing_in_the_crystal_Å": 5.74, "shortest_contact_between_layers_Å": 3.68}, "structure": {"free_layer": {"layer_group_in_its_standard_setting": "p2/b11", "cell": {"a": 4.377, "b": 16.587, "gamma": 90.0}, "columns": ["element", "x", "y", "height_Å", "moment_within_its_sphere_μB"], "atoms": [["Tl", 0.0156, 0.25, 0.0, 0.0], ["Tl", 0.9844, 0.75, 0.0, 0.0], ["Np", 0.5, 0.0, 0.0, 3.74], ["Np", 0.5, 0.5, 0.0, 3.74], ["Br", 0.4816, 0.859, -1.61, -0.01], ["Br", 0.5184, 0.359, -1.61, -0.01], ["Br", 0.0004, 0.0692, -1.594, -0.02], ["Br", 0.9996, 0.5692, -1.594, -0.02], ["Br", 0.0004, 0.4308, 1.594, -0.02], ["Br", 0.9996, 0.9308, 1.594, -0.02], ["Br", 0.4816, 0.641, 1.61, -0.01], ["Br", 0.5184, 0.141, 1.61, -0.01]], "relaxed_in": "r²SCAN+rVV10"}, "bulk_crystal": {"cell": {"a": 17.895, "b": 4.473, "c": 11.903, "beta": 114.7}, "sites": [["Tl", "4e", 0, 0.2414, 0.25], ["Np", "4c", 0.25, 0.25, 0], ["Br", "8f", 0.0838, 0.2603, 0.9728], ["Br", "8f", 0.2026, 0.2499, 0.3244]], "relaxed_in": "r²SCAN+rVV10", "starting_structure": "a calculated one from the Alexandria database"}}, "ground_state": {"method": "r²SCAN+rVV10", "program": "dft", "energy_above_hull_meV_per_atom": 95, "magnetic_order": "ferromagnetic", "kind_of_order_is_decided_in_this_method": false}, "notes_on_the_results": {"notes": ["The layer's gap comes out indirect, with its valence top at Γ and its conduction bottom at X, but by under 0.1 eV, too little for the method to settle.", "In HSE06, by the DFT code, at the same positions and without spin–orbit coupling, the layer's gap is 3.16 eV. The crystal's gap in HSE06 is 2.95 eV.", "In the DFT code's r²SCAN+rVV10, the layer's gap is 1.58 eV with spin–orbit coupling and 1.74 eV without. The run with the coupling was started with the spins along the layer's normal.", "The layer keeps about the crystal's gap, which suggests that its f electrons fill the same orbitals. If they don't, the exfoliation energy may be far off.", "The remaining notes are on the crystal's structure and ground state.", "The magnetic order is undecided, since the lowest states are too close to rank with confidence."]}, "run_times": {"this_property": ["r²SCAN+rVV10 single point, 17 runs (12 atoms, spin-polarised): from 2.1 min (50 k-points) to 8.2 min (10 k-points, cell with vacuum) on 16 vCPUs, summing to 56 min.", "r²SCAN+rVV10 relaxation in a fixed cell, 6 runs (12 atoms, 10 k-points, spin-polarised, cell with vacuum): from 2.8 min (3 steps) to 9.3 min (5 steps) on 16 vCPUs, summing to 40 min.", "r²SCAN+rVV10 single point with band energies, 5 runs (12 atoms, spin-polarised, cell with vacuum): from 83 s (6 k-points, bands at 17 k-points) to 2.6 min (12 k-points, bands at 42 k-points) on 16 vCPUs (Intel Xeon), summing to 11 min.", "HSE06 single point with band energies, 3 runs (12 atoms, spin-polarised): from 5.2 min (24 k-points, bands at 6 k-points) to 23 min (4 k-points, bands at 3 k-points, cell with vacuum) on 32 vCPUs (Intel Xeon), summing to 40 min.", "HSE06 single point with band energies (12 atoms, 24 k-points, bands at 6 k-points, spin-polarised): 36 min on 16 vCPUs (Intel Xeon).", "PBEsol+U single point, 4 runs (12 atoms, spin-polarised): from 20 s to 5.3 min (both of those: 4 k-points, cell with vacuum) on 4 vCPUs (Intel Xeon), summing to 8.7 min.", "PBEsol+U search for the lowest filling of the orbitals, 2 runs (12 atoms, spin-polarised, light settings): 4.7 min (12 k-points) and 14 min (4 k-points, cell with vacuum) on 4 vCPUs (Intel Xeon).", "r²SCAN+rVV10+SOC single point with band energies, 2 runs (12 atoms, 6 k-points, cell with vacuum): 12 min (bands at 17 k-points) and 23 min (with a search for the band edges over many further k-points) on 16 vCPUs (Intel Xeon).", "Together these used 71 vCPU-hours."]}}